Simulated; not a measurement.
{"formula": "CaBi4", "space_group": "C2/c", "property": "plasma frequency and Fermi velocity", "method": {"name": "r²SCAN+rVV10", "program": "The DFT code and BoltzTraP2 26.3.1", "known_error": "In our tests on 28 metals, its plasma frequencies missed the measured ones by 13% in the median and were mostly too high, most of all in the magnets Fe and FeSn, at 1.7 and 2.6 times the measured."}, "notes": ["BoltzTraP2 interpolated the bands from 7450 irreducible k-points. The sums over the Fermi surface are at 300 K, without spin–orbit coupling. The plasma frequency is Drude's, unscreened. All electrons are taken to have one mean free path λ, which isn't calculated. Correlations that make electrons heavier are left out."], "structure": {"cell": {"a": 11.608, "b": 6.822, "c": 8.316, "beta": 104.63}, "sites": [["Ca", "4e", 0, 0.1264, 0.25], ["Bi", "8f", 0.0784, 0.3435, 0.9317], ["Bi", "8f", 0.2349, 0.1226, 0.6452]], "relaxed_in": "r²SCAN+rVV10", "starting_structure": "a calculated one from the Alexandria database"}, "values": {"plasma_frequency_eV": 3.42, "rms_fermi_velocity_1e5_m_per_s": 5.82, "resistivity_times_mean_free_path_1e-16_ohm_m2": 26.7, "lowest_plasma_frequency_eV": 3.2, "highest_plasma_frequency_eV": 3.59, "resistivity_times_mean_free_path_along_best_axis_1e-16_ohm_m2": 24.2, "resistivity_times_mean_free_path_along_worst_axis_1e-16_ohm_m2": 30.1}, "ground_state": {"method": "r²SCAN+rVV10", "program": "dft", "energy_above_hull_meV_per_atom": 78, "magnetic_order": "none"}, "notes_on_the_results": {"notes": ["The plasma frequency is 3.59 eV at 4° from a, 3.46 along b and 3.20 at 4° from the normal to the ab plane, with a root mean square of 3.42. On their own k-mesh, these sums have 0.42 states per eV and atom at the Fermi level.", "The resistivity times λ is 24.2 × 10⁻¹⁶ Ω m² at 6° from the normal to the bc plane, 26.5 along b and 30.1 at 6° from c, with a harmonic mean of 26.7.", "The remaining notes are on the crystal's structure and ground state.", "The crystal's relaxation began in space group P-1 with 10 atoms in the primitive cell, and ended within 0.03 Å of the higher symmetry of space group C2/c."]}, "run_times": {"this_property": ["r²SCAN+rVV10 single point with band energies, 13 runs (10 atoms, 144 k-points): from 18 s (bands at 123 k-points) to 1.7 min (bands at 1,862 k-points) on 16 vCPUs, summing to 10 min.", "BoltzTraP2, band interpolation and Boltzmann transport, 4 runs (10 atoms, 5 bands): from 3 s (123 irreducible k-points) to 36 s (2,662 irreducible k-points) on 4 vCPUs (AMD EPYC), summing to 52 s.", "BoltzTraP2, band interpolation and Boltzmann transport (10 atoms, 5 bands, 7,450 irreducible k-points): 2.2 min on 32 vCPUs (AMD EPYC).", "Together these used 4.0 vCPU-hours."]}}